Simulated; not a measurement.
{"formula": "Li6Ho(BO3)3", "space_group": "P2_1/c", "property": "point defect", "of": {"defect": "Mg on Ho's site"}, "method": {"name": "r²SCAN supercell at one k-point, searched from several starting structures in PBEsol, relaxed in VASP, given its energies by single points in our DFT code, corrected for its size, and set against HSE06's band edges", "program": "VASP 6.6.1 for the supercells' structures, with our DFT code for their energies, our DFT code for the band edges and the permittivity, and pydefect 0.10.1 for the correction", "known_error": "Twenty-four acceptors' levels were 0.26 eV from measured ones on average, and mostly too deep, and localised holes were up to 0.8 eV too deep; formation energies were 0.5 eV off for Schottky and Frenkel pairs, nearly all in halides, and a like calculation of neutral oxygen vacancies was 0.8 eV off. All those tests but the oxygen vacancies' had VASP's energies for the supercells, and not our DFT code's. The cells weren't relaxed again in our DFT code, which would usually change the energies only slightly. A capture's relaxation and emission peak are more sensitive to that."}, "notes": ["Charges from +1 to −1 were calculated, in a supercell of 228 atoms whose images lie 10.9 Å apart. There, at one mean-value k-point, away from Γ, VASP relaxed eight defect structures with PBEsol, and then, with r²SCAN, the best at each charge that the defect held. A relaxation stops, often at its first step in the second functional, once it is predicted to gain under 4 meV more in the first or 8 meV in the second, and that gain is counted. One that runs out of steps may have up to 50 meV left. The size correction (after Kumagai and Oba) uses a static permittivity of 6.9 to 9.0 by axis.", "Aligned by the mean electrostatic potential, HSE06's valence-band top lies 0.84 eV below r²SCAN's, and its conduction-band bottom 0.33 eV above r²SCAN's, whose gap is 5.42 eV with the supercell's settings. The 4f electrons of Ho are held in the core, so any band edge, level or trapping that they would bring is left out. Unless it is said below, a deep level stays put while those edges move, so its depth changes by that edge's shift.", "The remaining notes are on the crystal's structure and ground state.", "Ho is calculated as trivalent, with its 4f electrons held in the core, so their moment and levels are left out. Its PAW file is pslibrary's, regenerated with an added f projector that was set by agreement with VASP.", "The gap in r²SCAN is usually too narrow, but the 4f levels that are left out, above all Pr's and Tb's, can really lie inside a wide gap, and make the real one narrower still."], "caution": "Some of these results are doubtful; see the notes after them.", "structure": {"cell": {"a": 7.144, "b": 16.285, "c": 6.611, "beta": 105.28}, "sites": [["Li", "4e", 0.0459, 0.03, 0.1705], ["Li", "4e", 0.0609, 0.7049, 0.0457], ["Li", "4e", 0.1936, 0.5347, 0.0557], ["Li", "4e", 0.2154, 0.2058, 0.8657], ["Li", "4e", 0.3643, 0.0531, 0.9166], ["Li", "4e", 0.4291, 0.0037, 0.3236], ["Ho", "4e", 0.4194, 0.6903, 0.8475], ["B", "4e", 0.0599, 0.6155, 0.6892], ["B", "4e", 0.2147, 0.1213, 0.5001], ["B", "4e", 0.4145, 0.6354, 0.3381], ["O", "4e", 0.0363, 0.0884, 0.4141], ["O", "4e", 0.0782, 0.6987, 0.7292], ["O", "4e", 0.1076, 0.0788, 0.9241], ["O", "4e", 0.2237, 0.5685, 0.7711], ["O", "4e", 0.2409, 0.2032, 0.5581], ["O", "4e", 0.3526, 0.6854, 0.1648], ["O", "4e", 0.3818, 0.0744, 0.5401], ["O", "4e", 0.4104, 0.5525, 0.3238], ["O", "4e", 0.491, 0.674, 0.5289]], "relaxed_in": "r²SCAN", "starting_structure": "a measured one from the Crystallography Open Database"}, "values": {"host_band_gap_eV": 6.59, "stable_charges": [0, -1], "further_charges_may_be_stable": true, "transition_levels": [{"charges": "0/-1", "above_valence_band_eV": 1.84, "below_conduction_band_eV": 4.75, "kind": "hole localised at the defect"}], "formation_energy_with_fermi_level_at_valence_band_top_eV": {"0": 1.68, "-1": 3.52}, "formation_energy_with_fermi_level_in_mid_gap_eV": 0.22, "growth_for_these_energies": {"favours_the_defect": "most", "chemical_potentials_from_elements_at_0_K_eV": {"Mg": -4.91, "Ho": -8.51}, "in_equilibrium_with": ["O₂ gas at 1000 K and 1 bar", "solid HoBO₃ from the Materials Project", "solid Li₃BO₃ from the Materials Project", "solid LiBO₂ from the Materials Project", "solid LiMgBO₃ from our own calculations"]}, "unpaired_electrons_outside_4f_shells": {"0": 1, "-1": 0}, "capture_of_a_carrier": {"charge_before": 0, "captures": "electron", "zero_phonon_line_eV": 4.75, "relaxation_energy_eV": 1.59, "mean_phonon_energy_meV": 88, "huang_rhys_factor": 18.1, "classical_barrier_to_nonradiative_capture_eV": 1.58, "emission_peak_if_radiative_eV": 3.16, "emission_width_at_300_K_eV": 0.91}}, "ground_state": {"method": "r²SCAN", "program": "our DFT code", "energy_above_hull_meV_per_atom": 2, "magnetic_order_without_4f_moments": "none"}, "notes_on_the_results": {"notes": ["The formation energies and levels are from single points in our DFT code with r²SCAN, at the same k-point, on the structures that VASP relaxed: the perfect cell's and the defect's at charges of +1, 0 and −1, and also as the trapped hole distorts it. The elements' energies are our DFT code's too, as the chemical potentials are. The structures, the spins, the orbitals that decide which states count and the relaxation that follows a capture are VASP's. So are r²SCAN's own gap and band edges above, and the energy by which the perfect crystal traps a carrier, which therefore compares only roughly with the energies here. Our DFT code holds the 4f electrons of Ho in the core too, with an f projector that was set by agreement with VASP.", "At the level (0/−1) the hole is localised on a pair of O that were 2.35 Å apart. Its energy is taken from the orbital that it empties, in the distorted cell with that orbital filled, since r²SCAN would spread it out, and moves with the valence-band top from r²SCAN to HSE06. It isn't known whether the defect can turn positive, since no starting structure put a second hole into the first one's distortion.", "At a charge of −1, it has 7 O at 2.16 to 2.42 Å, where Ho had 8 O at 2.27 to 2.50 Å (of which 1 O is now 2.95 Å away). At a charge of 0 the defect has the localised hole. It is shared by two O, which close from 2.35 to 2.22 Å and hold 61% and 26% of its orbital.", "These energies put the crystal 2 meV per atom above its competing phases of other formulas, which is within the functional's error, so it is taken as level with them, which narrows the chemical potentials' range or fixes them.", "At a charge of 0 the defect can capture an electron from the conduction-band bottom, which frees 4.75 eV. The atoms then move, by 2.6 amu^½ Å in mass-weighted distance, and give 1.59 eV to phonons, so the emission peaks at 3.16 eV. Of that relaxation, 0.35 eV is the correction for the cell's size, mostly for the ions' polarisation beyond it. The motion and its forces are only those within the cell. By the forces that set off that motion, the phonons' mean energy is 88 meV, and so the Huang–Rhys factor is 18. That makes the band 0.88 eV wide at half its height in the cold, and 0.91 eV at 300 K. The two states' parabolas cross 1.6 eV up, which is the classical barrier to capture without light. Any error in HSE06's gap passes into these energies. Stiff modes rule the phonons' mean energy, so the Huang–Rhys factor is a lower bound. The electron is taken from its band's edge, though by this method it first traps itself in this crystal, by 0.85 eV, which would lower the zero-phonon line by as much. In our tests in GaN, this method's emission peaks were 0.15 to 0.9 eV too low.", "By this method a hole also traps itself in the perfect crystal, by 0.93 eV, so no more than the rest of its depth binds it to the defect.", "O₂ is taken as no richer than at 1000 K and 1 bar, and all else is at 0 K. With the Fermi level less than 3.07 eV below the conduction-band bottom its energy is below zero, so it would form until it had pushed the Fermi level back.", "Only the nearest neighbours are listed, so longer bonds may be left out. HSE06 often makes so wide a gap too narrow, by a few tenths of an eV or, in the widest, by over 2 eV, so levels may lie further from one edge or both than is given, and one just inside the true gap may be missed. The edges' error also passes into the formation energies of charged states, and of those with a shallow or localised carrier."]}, "run_times": {"this_property": ["Our DFT code, r²SCAN single point (76 atoms, 16 k-points): 13 s on 16 vCPUs (AMD EPYC).", "Our DFT code, HSE06 single point (76 atoms, 10 k-points): 3.0 min on 32 vCPUs (AMD EPYC).", "Our DFT code, r²SCAN single point with band energies (76 atoms, 24 k-points, bands at 4 k-points): 19 s on 16 vCPUs (AMD EPYC).", "Our DFT code, r²SCAN DFPT Γ-point phonons, permittivity and Born charges with their ground state (76 atoms, 16 k-points): 1.8 h on 16 vCPUs (AMD EPYC).", "pydefect, finite-size charge corrections, 19 runs: 3 to 9 s each on 4 vCPUs, summing to 79 s.", "Our DFT code, r²SCAN single point, 5 runs (228 atoms, 1 k-point): from 33 s (charged cell) to 2.4 min (spin-polarised) on 16 vCPUs (Intel Xeon), summing to 5.5 min.", "Our DFT code, r²SCAN single point with band energies (76 atoms, 24 k-points, bands at 13 k-points): 41 s on 16 vCPUs (Intel Xeon).", "Its runs, timed or not, include those on the perfect crystal, and any on an element, but not those behind its hull of competing phases."]}}